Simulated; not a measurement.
{"material": "amorphous SiO₂/largely crystalline HfO₂ with an oxide layer of 50% La and 50% Lu, at 10.9×10¹⁴ cations/cm²", "family": "thinner and thicker dipole layers between amorphous silica and largely crystalline hafnia", "design": {"dopant": "La", "codopant": "Lu", "share": 50, "cations": 12}, "added_cations_1e14_per_cm2": {"La": 5.44, "Lu": 5.44}, "method": "Learned potentials made this structure. NEP89 quenched the two films, and PET-MAD relaxed them, and then, with every mass set to 25 u, melted the middle of the stack at 5000 K, held it at 3200 K for 4.5 ps, cooled it to 1400 K in 9 ps and then to 100 K, and relaxed it. r²SCAN at 500 eV (PAW, Γ point, dipole correction) then relaxed it for up to 12 steps, towards 0.12 eV/Å. Atoms tagged 0 stayed where the potentials put them, and those tagged 2 moved as one body. The undoped stacks' and crystalline oxides' values were calculated beforehand in the DFT code, with the same PAW files. A threshold shift is the vacuum step of a blank, which is the same stack with a layer of HfO₂, less this stack's. The blank's layer has as many cations as this one. What HSE06 adds to the blank is taken from a blank with eight. No cell was tested for whether bonds still join the silica to the hafnia.", "check_against_measurements": "At this dose the method failed its check. With La, Al and Y, mean shifts from the blank were 0.37 V off, where predicting no shift gives 0.29, though the three came out in the measured order. From the stack with no layer, which wasn't the check's zero, they were 0.20 V off. The measured values were interpolated or scaled from other doses, and the other elements and quantities are unchecked at this one. Measured with La alone, in other stacks: −55 mV for each 10¹⁴/cm² (Suarez-Segovia et al., IEEE Electron Device Letters), and −0.35 V from a cap of unknown dose (Sato et al., VLSI Symposium 2008). No measured shift was compared for Lu.", "limits": "There is no silicon channel, gate metal or fixed charge, and the layer was put at the interface by hand. The potentials have no explicit long-range electrostatics. PET-MAD's energies favour large dipoles more than r²SCAN's do, so it probably exaggerates differences between layers. The slab's free faces can set its gap. The melt's height is fixed by an assumed volume for each oxide, which the added thickness mostly repeats.", "note": "This is one small glass. Its step scatters from glass to glass by 0.6 to 1.2 V, depending on the layer, so only the mean of many is a prediction. A state's shares are as the DFT code divides it among the atoms, and another division would give other shares.", "zero_of_the_shifts": "The blank only adds HfO₂ to HfO₂, which should shift nothing, yet its vacuum step lies 0.41 ± 0.05 V from that of the stack with no layer, for an unknown cause. So the zero of these shifts is unsure by about that much, and those from the blank were mostly more negative than the measured ones.", "threshold_shift_of_all_cells_V": {"mean": -0.626, "standard_error": 0.07, "cells": 127, "mean_from_the_stack_with_no_layer": -0.213}, "r2SCAN": {"vacuum_step_hafnia_less_silica_eV": -0.715, "slab_gap_eV": 4.002, "highest_filled_state_shares": {"Si": 0.0, "O": 0.89, "Hf": 0.01, "La": 0.01, "Lu": 0.09}, "lowest_empty_state_shares": {"Si": 0.0, "O": 0.4, "Hf": 0.59, "La": 0.0, "Lu": 0.0}, "threshold_shift_V": -1.256, "largest_force_left_eV_per_angstrom": 0.488, "dopants": {"La": {"effective_coordination_number": 6.19, "oxygen_bond_angstrom": 2.471, "share_of_its_oxygens_on_Si": 0.33, "share_of_its_oxygens_on_Hf": 0.58}, "Lu": {"effective_coordination_number": 4.71, "oxygen_bond_angstrom": 2.182, "share_of_its_oxygens_on_Si": 0.36, "share_of_its_oxygens_on_Hf": 0.41}}, "Si_O_Si_bridges": 42, "oxygens_on_one_Si": 12, "O_O_bonds": 0}, "structure_from_the_learned_potentials": {"cell_angstrom": [10.5, 10.5, 30.0], "elements": "Si O Si O O Si Si O Si O O O O Si O Si O O O O Si O Si O O Si Si Si O O O O Si O O Si O O O Si O O O Si O Si O O O O O O O Si Si O O O O O O O Si Si Si O Si O O Si O O O Hf O O O Hf Hf O Hf O O O O O O O O O O Hf O O O Hf O O O Hf O O O O O Hf O O O Hf O Hf O Hf Hf O Hf O O O O O Hf Hf O Hf Hf O O O Hf O Hf Hf O O Hf O O O Hf O Hf Hf La La Lu Lu O O O O Lu O O La O Lu O La O O La O O Lu La Lu O O O O O O", "tags": "000011000110111111111010000111101010110101001101010011001110000000001100122111212212122122211111112122112221221221221211122211112212211221222111111111111111111111111111111111", "positions_angstrom": [[4.75, 7.036, 8.482], [2.42, 5.132, 5.736], [0.911, 1.338, 6.0], [9.968, 1.146, 5.232], [4.142, 2.236, 11.148], [7.254, 5.584, 9.155], [4.015, 5.354, 6.113], [6.361, 6.863, 8.692], [9.177, 10.267, 5.664], [10.219, 7.491, 9.651], [2.901, 8.014, 12.016], [8.077, 5.046, 7.834], [8.225, 2.888, 11.133], [3.392, 1.146, 10.147], [6.479, 4.524, 10.148], [2.091, 9.156, 11.111], [2.7, 4.486, 10.352], [0.831, 9.502, 11.999], [4.319, 0.876, 8.882], [1.776, 8.923, 9.52], [1.697, 4.874, 9.132], [4.184, 5.686, 7.722], [4.531, 7.709, 11.579], [8.884, 2.545, 7.946], [4.571, 6.675, 5.325], [6.017, 2.934, 6.088], [1.333, 4.062, 6.329], [8.151, 1.338, 10.664], [5.03, 6.334, 12.204], [6.66, 9.994, 14.988], [3.236, 10.308, 11.002], [9.097, 10.41, 7.304], [8.986, 6.158, 13.075], [2.568, 8.235, 5.344], [1.982, 1.997, 10.233], [8.727, 3.839, 6.973], [6.978, 2.115, 15.249], [6.816, 1.137, 9.738], [7.56, 3.459, 5.884], [9.904, 6.093, 10.41], [10.188, 4.301, 6.336], [5.981, 3.336, 12.596], [1.618, 2.688, 5.494], [0.97, 7.788, 8.697], [1.874, 6.426, 8.698], [6.898, 0.686, 16.057], [4.386, 8.223, 7.421], [7.882, 4.998, 12.655], [6.209, 0.022, 7.34], [9.458, 0.873, 9.77], [0.701, 8.116, 7.162], [10.209, 9.089, 5.144], [0.167, 4.84, 9.723], [2.706, 3.126, 11.253], [6.171, 10.5, 5.71], [0.667, 1.459, 7.6], [8.328, 6.083, 10.241], [2.362, 3.364, 12.787], [4.29, 7.514, 9.953], [5.818, 1.536, 5.249], [7.659, 10.104, 5.134], [1.819, 3.884, 7.851], [4.148, 8.184, 5.798], [5.887, 1.155, 8.45], [1.2, 8.951, 5.858], [4.926, 4.071, 5.696], [9.696, 1.158, 8.19], [5.078, 9.391, 5.209], [10.222, 6.085, 12.002], [7.072, 3.967, 11.604], [1.77, 10.483, 5.87], [5.759, 2.565, 7.659], [10.46, 3.012, 15.177], [4.313, 2.497, 24.441], [0.313, 9.501, 22.853], [6.282, 7.745, 21.051], [1.532, 4.253, 21.152], [5.457, 9.69, 20.646], [6.979, 7.747, 23.338], [8.21, 0.535, 17.057], [4.316, 5.996, 24.44], [3.17, 0.748, 24.863], [6.761, 2.631, 19.081], [5.612, 7.746, 24.811], [6.118, 4.664, 15.565], [0.315, 5.999, 22.853], [5.564, 9.5, 22.855], [3.944, 6.187, 19.57], [0.36, 4.247, 24.808], [8.089, 2.497, 23.05], [8.092, 5.998, 23.048], [2.704, 4.351, 19.171], [2.61, 7.15, 17.454], [9.239, 10.056, 19.608], [9.468, 4.218, 20.842], [2.566, 7.692, 19.412], [3.817, 2.954, 15.238], [1.103, 0.731, 21.213], [8.42, 4.248, 24.861], [5.522, 5.775, 20.704], [5.561, 2.499, 22.854], [3.171, 7.748, 24.862], [4.336, 0.915, 20.346], [9.389, 5.895, 18.896], [0.31, 2.496, 22.85], [9.565, 2.496, 24.438], [3.169, 4.248, 24.866], [6.755, 5.653, 19.151], [5.611, 4.246, 24.81], [9.568, 9.496, 24.441], [3.161, 0.424, 13.816], [9.564, 5.996, 24.438], [0.363, 0.748, 24.81], [5.284, 3.077, 16.514], [1.728, 4.248, 23.337], [2.841, 9.498, 23.051], [0.37, 2.589, 20.729], [5.564, 5.997, 22.853], [8.747, 3.902, 17.226], [6.856, 0.8, 21.162], [6.792, 4.183, 21.243], [8.422, 0.749, 24.865], [4.315, 9.498, 24.44], [6.978, 0.748, 23.34], [9.463, 2.266, 19.237], [0.241, 9.408, 20.705], [4.302, 7.89, 16.786], [4.109, 3.291, 18.092], [2.838, 2.498, 23.052], [2.842, 5.996, 23.051], [5.5, 2.523, 20.726], [5.611, 0.749, 24.812], [1.728, 0.747, 23.336], [10.489, 5.975, 20.733], [1.32, 9.282, 18.969], [8.09, 9.498, 23.057], [1.73, 7.748, 23.337], [6.609, 9.806, 19.072], [8.421, 7.745, 24.864], [0.362, 7.749, 24.809], [6.977, 4.248, 23.337], [4.23, 4.025, 20.698], [7.87, 0.86, 19.082], [8.198, 4.232, 19.207], [3.177, 0.624, 18.171], [7.361, 7.689, 15.286], [1.915, 2.039, 14.6], [9.42, 9.62, 12.778], [9.521, 7.73, 20.846], [1.611, 7.796, 21.228], [1.358, 6.015, 19.297], [4.172, 7.279, 14.927], [8.452, 3.747, 15.154], [9.218, 5.796, 14.65], [8.48, 7.7, 13.084], [4.522, 4.876, 13.779], [3.579, 9.608, 16.317], [2.727, 8.899, 14.345], [6.229, 7.685, 17.182], [5.34, 0.627, 12.98], [4.105, 8.976, 19.266], [1.045, 8.298, 15.411], [7.93, 7.798, 18.94], [7.962, 0.408, 11.947], [5.321, 8.99, 12.172], [0.235, 2.792, 17.32], [0.447, 6.36, 16.793], [10.39, 9.827, 16.344], [1.676, 2.531, 19.189], [1.348, 1.045, 16.63], [5.574, 1.055, 16.98], [9.088, 8.071, 16.808], [1.575, 4.389, 17.346], [9.878, 10.488, 14.514]]}, "structure_after_r2SCAN": {"cell_angstrom": [10.5, 10.5, 30.0], "elements": "Si O Si O O Si Si O Si O O O O Si O Si O O O O Si O Si O O Si Si Si O O O O Si O O Si O O O Si O O O Si O Si O O O O O O O Si Si O O O O O O O Si Si Si O Si O O Si O O O Hf O O O Hf Hf O Hf O O O O O O O O O O Hf O O O Hf O O O Hf O O O O O Hf O O O Hf O Hf O Hf Hf O Hf O O O O O Hf Hf O Hf Hf O O O Hf O Hf Hf O O Hf O O O Hf O Hf Hf La La Lu Lu O O O O Lu O O La O Lu O La O O La O O Lu La Lu O O O O O O", "tags": "000011000110111111111010000111101010110101001101010011001110000000001100122111212212122122211111112122112221221221221211122211112212211221222111111111111111111111111111111111", "positions_angstrom": [[4.75, 7.036, 8.482], [2.42, 5.132, 5.736], [0.911, 1.338, 6.0], [9.968, 1.146, 5.232], [4.1, 2.271, 11.076], [7.233, 5.565, 9.143], [4.015, 5.354, 6.113], [6.361, 6.863, 8.692], [9.177, 10.267, 5.664], [10.199, 7.456, 9.622], [2.934, 8.003, 11.971], [8.077, 5.046, 7.834], [8.23, 2.846, 11.057], [3.356, 1.166, 10.094], [6.452, 4.47, 10.084], [2.105, 9.155, 11.119], [2.707, 4.52, 10.305], [0.893, 9.452, 12.112], [4.314, 0.872, 8.857], [1.717, 8.941, 9.544], [1.692, 4.892, 9.104], [4.184, 5.686, 7.722], [4.566, 7.693, 11.54], [8.884, 2.545, 7.946], [4.571, 6.675, 5.325], [6.017, 2.934, 6.088], [1.333, 4.062, 6.329], [8.16, 1.292, 10.638], [5.092, 6.314, 12.135], [6.147, 9.917, 14.836], [3.199, 10.342, 10.97], [9.097, 10.41, 7.304], [8.917, 6.037, 12.955], [2.568, 8.235, 5.344], [1.944, 2.019, 10.162], [8.727, 3.839, 6.973], [6.679, 1.967, 15.066], [6.825, 1.108, 9.717], [7.56, 3.459, 5.884], [9.891, 6.048, 10.37], [10.188, 4.301, 6.336], [5.957, 3.228, 12.523], [1.618, 2.688, 5.494], [0.97, 7.788, 8.697], [1.877, 6.44, 8.674], [6.562, 0.56, 15.898], [4.386, 8.223, 7.421], [7.851, 4.845, 12.59], [6.209, 0.022, 7.34], [9.479, 0.833, 9.76], [0.701, 8.116, 7.162], [10.209, 9.089, 5.144], [0.157, 4.82, 9.657], [2.671, 3.148, 11.176], [6.171, 10.5, 5.71], [0.667, 1.459, 7.6], [8.314, 6.034, 10.232], [2.297, 3.404, 12.694], [4.249, 7.491, 9.925], [5.818, 1.536, 5.249], [7.659, 10.104, 5.134], [1.819, 3.884, 7.851], [4.148, 8.184, 5.798], [5.887, 1.155, 8.45], [1.2, 8.951, 5.858], [4.926, 4.071, 5.696], [9.696, 1.158, 8.19], [5.078, 9.391, 5.209], [10.22, 5.98, 11.96], [7.024, 3.865, 11.523], [1.77, 10.483, 5.87], [5.759, 2.565, 7.659], [10.163, 2.823, 14.862], [3.998, 2.274, 24.107], [-0.002, 9.277, 22.519], [5.976, 7.521, 20.746], [1.221, 4.05, 20.819], [5.144, 9.467, 20.327], [6.664, 7.524, 23.004], [7.882, 0.319, 16.837], [4.0, 5.772, 24.106], [2.855, 0.524, 24.529], [6.447, 2.451, 18.714], [5.297, 7.522, 24.477], [5.97, 4.534, 15.446], [-0.0, 5.776, 22.519], [5.248, 9.276, 22.52], [3.623, 5.968, 19.303], [0.045, 4.024, 24.474], [7.774, 2.274, 22.716], [7.776, 5.774, 22.714], [2.391, 4.147, 18.915], [2.45, 6.902, 17.116], [8.953, 9.854, 19.32], [9.173, 3.996, 20.576], [2.274, 7.482, 19.046], [3.673, 2.959, 15.175], [0.813, 0.505, 20.882], [8.104, 4.024, 24.527], [5.215, 5.561, 20.392], [5.245, 2.275, 22.52], [2.856, 7.525, 24.528], [4.022, 0.684, 20.058], [9.088, 5.654, 18.64], [-0.005, 2.273, 22.516], [9.249, 2.273, 24.103], [2.853, 4.024, 24.532], [6.426, 5.409, 18.825], [5.295, 4.023, 24.476], [9.252, 9.273, 24.107], [3.006, 0.458, 13.72], [9.249, 5.773, 24.104], [0.048, 0.525, 24.476], [5.143, 2.978, 16.466], [1.413, 4.024, 23.003], [2.526, 9.275, 22.717], [0.057, 2.364, 20.414], [5.248, 5.773, 22.519], [8.48, 3.695, 16.948], [6.54, 0.616, 20.827], [6.485, 3.944, 20.903], [8.106, 0.526, 24.531], [4.0, 9.274, 24.106], [6.663, 0.524, 23.005], [9.138, 2.053, 18.96], [-0.038, 9.184, 20.371], [4.142, 7.755, 16.541], [3.875, 3.051, 18.01], [2.523, 2.275, 22.718], [2.527, 5.773, 22.717], [5.138, 2.341, 20.36], [5.296, 0.526, 24.478], [1.412, 0.523, 23.002], [10.201, 5.753, 20.406], [1.001, 9.052, 18.58], [7.775, 9.274, 22.723], [1.414, 7.524, 23.002], [6.318, 9.57, 18.789], [8.106, 7.521, 24.53], [0.047, 7.525, 24.475], [6.662, 4.024, 23.002], [3.897, 3.848, 20.503], [7.553, 0.646, 18.855], [7.908, 4.016, 18.935], [2.887, 0.464, 17.891], [7.368, 7.87, 15.043], [1.831, 2.088, 14.455], [9.32, 9.39, 12.542], [9.256, 7.515, 20.562], [1.345, 7.583, 20.883], [1.058, 5.814, 18.934], [3.94, 7.195, 14.67], [8.154, 3.634, 14.872], [9.106, 5.738, 14.534], [8.316, 7.523, 12.763], [4.423, 4.902, 13.75], [3.368, 9.466, 16.121], [2.517, 8.879, 14.177], [6.072, 7.524, 16.847], [5.216, 0.661, 12.896], [3.834, 8.74, 18.91], [0.823, 8.207, 15.165], [7.645, 7.561, 18.692], [7.962, 0.359, 11.906], [5.355, 9.007, 12.012], [-0.08, 2.588, 17.017], [0.217, 6.162, 16.508], [10.165, 9.603, 16.222], [1.347, 2.326, 18.876], [1.067, 0.879, 16.285], [5.271, 0.938, 16.841], [8.987, 7.867, 16.75], [1.358, 4.124, 17.009], [9.055, 9.725, 14.476]]}, "run_times": ["melt and quench of 2 cells with the learned potential PET-MAD, 64 runs (174 atoms): 2,757 to 5,370 s each on 4 vCPUs (AMD EPYC, Intel Xeon).", "r²SCAN relaxation, 128 runs (174 atoms): 119 to 1,285 s each on 16 vCPUs (AMD EPYC, Intel Xeon).", "HSE06 single point, 3 runs (174 atoms): 583 to 1,109 s each on 16 vCPUs (AMD EPYC, Intel Xeon)."]}